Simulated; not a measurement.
{"title": "Selective deposition: a molecule's loss from a full layer of SiMe₃Cl [chlorotrimethylsilane] on bare Mo(110), by heat", "notation": "A star marks what is bound to the surface. Where an atom or a bond is called the face's, it may be the layer's.", "scope": "Only a few sorts of loss were searched, and “the by-product” is whatever leaves the layer. The molecule's going back as it came isn't among them. What a scission leaves on the metal wasn't followed further.", "series": [{"series": "Selective deposition: a molecule's loss from a layer of SiMe₃Cl [chlorotrimethylsilane] on each surface, by heat", "what_changes": "the surface"}, {"series": "Selective deposition: a molecule's loss from a layer of each inhibitor on bare Mo(110), by heat", "what_changes": "the inhibitor"}], "method": {"slab": "The slab was cut from the bulk crystal, with 4 atomic layers. The lowest 2 are held at the bulk's places. Its pattern was then repeated in a wider cell. It carries a layer of SiC₃H₉ and Cl from SiMe₃Cl, held by Si–Mo and C–Mo bonds (SiMe₃Cl → SiC₃H₉* + Cl*), with 3 in the cell, or 2.0 per nm². Learned potentials proposed that packing, and it's full by our own criterion. For each sort of loss up to three molecules were tried, from the half that the potential finds better held (or the nearest pairs, for a disulfide), and the easiest is given. A weaker one may go sooner, and the last ones later. For this record DFT relaxed all but the 44 held atoms of the slab's 130 (Mo₈₈Si₃C₉H₂₇Cl₃), in a periodic cell of 12.96 by 13.34 Å at 117° (1.54 nm²) that is 27.5 Å high.", "dft": "Plane-wave PAW DFT, with a cutoff of 510 eV (around which the plane waves fade out), a 2×2 mesh of k-points shifted from Γ by 0.5 and 0.5 of a step, Gaussian smearing of 0.2 eV and a dipole correction. Structures were converged on r²SCAN+rVV10's own forces, to 0.03 eV/Å unless a doubt says otherwise, by our optimiser, in which a learned potential only chooses the next point. Each energy is then a single point with a search for lower electronic states, magnetic ones included. The values in optB88-vdW, rev-vdW-DF2 and RPBE are such single points on r²SCAN+rVV10's structures, and not those methods' own minima or saddles. RPBE has no dispersion term, so can put a state that dispersion binds, as it does a large adsorbed molecule, far too high.", "search_for_reactions": "The sorts of reaction were chosen by rule, from the molecule's groups and the face's sites. Each was searched with the potential PET-MAD (PET-MAD-S 1.6, learned from r²SCAN without spin), with D3(BJ) added, from many conformers at a few sites of each kind, by climbing from half-made bonds and by driving them. DFT followed the likeliest paths of the likeliest sorts, going by their tops and by how firmly their products are held. A product is its own path's, and a lower one may lie at another site. A saddle has a negative curvature in DFT, and was followed down on both sides. No barrier was searched for between the layer and a path's own start. A lower path, or another reaction altogether, may exist.", "warnings": "The optimiser's points go through the program's interface for dynamics, which can warn of a trajectory's energy whenever the search jumps to an unrelated structure. A real change of electronic state at a given structure shows against its single point, and is then listed as a doubt.", "states": "All of these are r²SCAN+rVV10's, unless a key names another method. An atom's number is its place in the cell, and a bonded neighbour is any atom within about 1.3 times the sum of the covalent radii, which at a saddle can be a mere contact. Energies count from the surface before the step, with any arriving gas far away. An imaginary wavenumber is from DFT's curvature along a direction that the optimiser's model gave, so its size is a lower limit. The dipole is the whole cell's, and is positive where its positive end is on top. Lists of vibrations hold the other atoms still, and so can give a smaller imaginary one. Positions are those of the molecule and the atoms that hold it, with the vacuum along +z."}, "known_errors": ["This method's transition states missed our check against measurements: r²SCAN+rVV10 put 18 of 19, mostly of small molecules on silicon and metals, lower against the gas than experiments do, and was off by 0.38 eV on average (76% of their mean size, or 3.7 decades in a rate at 250 °C), and rev-vdW-DF2 by 0.30 eV (59%). A second check judged r²SCAN+rVV10's mean errors by pass marks that we fixed beforehand. Its measurements are mostly of small molecules, and its desorptions mostly of weakly bound ones, near 200 K. The 55 free-energy barriers to desorption from metals were 22% off, mostly too high, which passes, but is no better than guessing one value for all (rev-vdW-DF2 was 30% off, mostly too low, and misses). Without Au and Ag r²SCAN+rVV10's error is 32%, which would miss. The 31 on bare oxides and graphite were 18% off, which passes (rev-vdW-DF2 was 29% off, and misses). The 20 prefactors of desorption were 1.5 decades off, mostly too high, which only just passes, but is no better than guessing one value for all. The 16 free-energy barriers to a first reaction on metals were 26% off, mostly too low, which misses (rev-vdW-DF2 was 26% off, mostly too low, and misses). The 14 free-energy barriers to a layer's decomposition on metals were 51% off, mostly too high, which misses, and is no better than guessing one value for all (rev-vdW-DF2 was 50% off, and misses). The worst was four times too high, in a perfect layer that left its fragments no free site, and 3 more layers gave no value. The 10 chances that a precursor reacts at a collision were 4.2 decades off, too high in 8, which misses, and is no better than guessing one value for all (rev-vdW-DF2 was 4.0 decades off, too high in 8, and misses). About half of those references are our estimates from the dose that saturates a face, whereas the calculation is for its best site. The 12 chances that H₂ or CH₄ reacts at a collision with a metal were 1.6 decades off, too high in 12, which passes (rev-vdW-DF2 was 1.0 decades off, too high in 10, and passes). The 43 full layers' densities were 27% off, which misses. On metals the outcome was right for 42 of 43 molecules that react on heating, and 18 of 27 that leave whole, which misses. Another 5 of its slowest cases hadn't ended. No rate was checked for a precursor of Mo, Ru or Hf, on a native oxide, or for any precursor on a layer.", "Outside the rates, energies are electronic ones, extrapolated to no smearing, with no zero-point, thermal or entropy terms and no spin–orbit coupling. They hold for this slab and coverage, and the slab's size wasn't varied for this case.", "The layer is one small, perfect patch, and its neighbours' rearranging adds noise to every energy. A molecule beside a gap, a step or an earlier loss may go much sooner. One that has made further bonds to the face or to its neighbours, which this layer leaves out, may go much later.", "These are calculated steps on ideal slabs, and no forecast of whether or where a film grows, even where the methods agree. A rule that we built on such steps called 22 of 50 published cases of selective deposition rightly (44%), where always saying “no selectivity” gets 25."], "doubts": ["Only the scission of one of each molecule's Si–C bonds was searched. Its other bonds may part far sooner.", "Some of these results are doubtful; see the notes after them."], "reactions": [{"sort": "Si–C scission", "equation": "C₃H₉Si* → CH₃* + C₂H₆Si*", "reacting_bonds": {"where_the_path's_search_began": "with the C brought to a Mo atom bonded to one C, ten Mo and one Si, for the first molecule that was tried", "bonds_to_break": ["Si117–C118"], "pairs_that_the_search_drew_together": ["C118–Mo69"]}, "outcome": "One saddle was found on the path.", "values": [{"quantity": "energy of the highest saddle, from the surface before it", "eV": {"r²SCAN+rVV10": 0.43, "optB88-vdW": 0.43, "rev-vdW-DF2": 0.4, "RPBE": 0.42}, "agreement": "The slab's 3 methods with dispersion agree on the sign, and span 0.03 eV, or 7% of r²SCAN+rVV10's value. RPBE, without dispersion, has the same sign as r²SCAN+rVV10."}, {"quantity": "reaction energy with all the products on the surface, from the surface before it", "eV": {"r²SCAN+rVV10": 0.09, "optB88-vdW": 0.09, "rev-vdW-DF2": 0.06, "RPBE": 0.12}, "agreement": "The slab's 3 methods with dispersion agree on the sign, and span 0.03 eV, about a value near zero. RPBE, without dispersion, has the same sign as r²SCAN+rVV10."}], "states": [{"state": "the path's start", "is": "a minimum", "energy_eV": 0.0, "lengths_Å": {"Si117–C118": 1.92, "C118–Mo69": 2.61}}, {"state": "the saddle", "is": "a saddle", "energy_eV": 0.43, "lengths_Å": {"Si117–C118": 2.27, "C118–Mo69": 2.4}, "imaginary_wavenumber_per_cm": 237, "bonded_neighbours_Å": {"Mo69": "C118 2.40, Si117 2.53, 10 Mo at 2.67 to 3.16", "Si117": "C122 1.89, C126 1.91, C118 2.27, Mo69 2.53, Mo87 2.62, Mo67 2.71", "C118": "H119 1.09, H121 1.10, H120 1.12, Si117 2.27, Mo69 2.40"}, "bader_charges_e": {"Mo69": 0.19, "Si117": 1.48, "C118": -0.52}, "work_function_eV": 3.56, "dipole_e_Å": 1.09, "other_bonds_since_the_reactants": "Mo69–H120 parted"}, {"state": "the path's end", "is": "a minimum", "energy_eV": 0.09, "lengths_Å": {"Si117–C118": 2.99, "C118–Mo69": 2.33}, "bonded_neighbours_Å": {"Mo69": "C118 2.33, Si117 2.60, 10 Mo at 2.65 to 3.21", "Si117": "C122 1.89, C126 1.92, Mo87 2.52, Mo69 2.60, Mo67 2.67", "C118": "H121 1.09, H119 1.09, H120 1.14, Mo69 2.33, Mo73 2.38"}, "bader_charges_e": {"Mo69": 0.27, "Si117": 1.18, "C118": -0.45}, "work_function_eV": 3.62, "dipole_e_Å": 1.04, "other_bonds_since_the_reactants": "Mo73–C118 and Mo73–H120 formed, and Mo69–H120 parted"}], "vibrations_at_its_top": {"method": "r²SCAN+rVV10, harmonic, with imaginary wavenumbers written as negative", "moving_atoms": "CH4MoSi", "zero_point_energy_less_the_reactants_eV": -0.04, "wavenumbers_per_cm": [3108, 2980, 2645, 2586, 1441, 1364, 1241, 1146, 937, 696, 657, 480, 437, 372, 275, 240, 201, 175, 165, 159, -230]}, "positions_Å": {"the saddle": "Mo67 6.10 6.48 12.69; Mo69 3.79 8.63 12.65; Mo87 6.46 9.17 12.64; Si117 5.21 8.09 14.67; C118 2.96 8.34 14.89; H119 2.83 9.33 15.34; H120 1.94 7.95 14.66; H121 3.20 7.65 15.71; C122 5.54 9.17 16.19; C126 5.53 6.34 15.35", "the path's end": "Mo67 6.11 6.48 12.68; Mo69 3.73 8.63 12.72; Mo73 1.14 8.07 12.64; Mo87 6.51 9.17 12.62; Si117 5.41 8.14 14.64; C118 2.43 8.34 14.63; H119 2.62 9.25 15.20; H120 1.28 8.30 14.65; H121 2.69 7.48 15.25; C122 5.32 9.12 16.26; C126 5.58 6.36 15.33"}}], "rates": {"about": "Rates are by transition-state theory, from each named method's energies on r²SCAN+rVV10's structures, with a value for each temperature. The spread is the range of the methods' logarithms. rev-vdW-DF2 and optB88-vdW are close kin, so their agreement shows little. Gases are ideal, with their translation, rigid rotation, symmetry number and spin. Calculated vibrations are r²SCAN+rVV10's harmonic ones, of the whole molecule and of the surface's light atoms that it engages. A small imaginary one counts as real, and any under 50 cm⁻¹ is raised to that. Estimated vibrations come from a rule of ours, which turns a gas's rigid motions into soft vibrations and is fitted to calculated ones, so their prefactors are only typical ones. On 919 calculated states, most of them outside that fit, it misses the free energy's thermal part by 12% on average (about 13-fold in a rate at 280 °C), and by far more with bulky ligands, so it's shifted to match a like calculated state where there is one. “At once” marks a constant over kT/h, about 10¹³ s⁻¹, where this theory fails and no spread is given. A reaction's rate is how fast an unreacted site is converted for good, if that were its only reaction. A product can fall back until its by-product leaves, or until a further step uses it up, which is assumed to take a second. Only the time that a site spends unreacted is counted, so a rate can exceed that step's. Tunnelling, other conformers and a weakly bound molecule's free gliding are left out, so the spread isn't the whole error. These are single steps on an ideal face, and not rates of growth.", "celsius": [150, 250, 350, 450], "reactions": [{"equation": "C₃H₉Si* → CH₃* + C₂H₆Si*", "note": "By r²SCAN+rVV10 at 150 °C its product mostly falls back, so its rate rests on the assumed further step, and would be higher if that is quicker, as when its parts move apart on the metal or one of them desorbs.", "vibrations": "calculated and estimated", "over_its_transition_state": {"log10_prefactor_per_second_at_250_C": 13.1, "arrhenius_activation_energy_eV_at_250_C": {"r²SCAN+rVV10": 0.42, "rev-vdW-DF2": 0.39, "optB88-vdW": 0.41}, "log10_rate_constant_per_second": {"r²SCAN+rVV10": [8.1, 9.1, 9.7, 10.2], "rev-vdW-DF2": [8.5, 9.4, 10.0, 10.4], "optB88-vdW": [8.2, 9.1, 9.7, 10.2], "spread": [0.4, 0.3, 0.3, 0.2]}}, "log10_reverse_rate_constant_per_second": {"r²SCAN+rVV10": [8.9, 9.7, 10.3, 10.8], "rev-vdW-DF2": [8.9, 9.7, 10.3, 10.8], "optB88-vdW": [8.9, 9.7, 10.3, 10.8], "spread": [0.0, 0.0, 0.0, 0.0]}, "log10_rate_of_first_reaching_its_product_per_site_per_second": {"r²SCAN+rVV10": [8.1, 9.1, 9.7, 10.2], "rev-vdW-DF2": [8.5, 9.4, 10.0, 10.4], "optB88-vdW": [8.2, 9.1, 9.7, 10.2], "spread": [0.4, 0.3, 0.3, 0.2]}, "log10_rate_per_site_per_second": {"r²SCAN+rVV10": [-0.7, -0.7, -0.6, -0.6], "rev-vdW-DF2": [-0.4, -0.4, -0.4, -0.4], "optB88-vdW": [-0.7, -0.6, -0.6, -0.6], "spread": [0.3, 0.3, 0.2, 0.2]}}]}, "notes_on_the_results": {"doubts": ["In C₃H₉Si* → CH₃* + C₂H₆Si* nothing was followed to the gas. Its products lie where the path ended, which may be far above their lowest places. So the molecule may decompose nearly as fast as it crosses that top."]}, "run_times": ["r²SCAN+rVV10 relaxation, with the learned potential PET-MAD choosing the steps, 2 runs (130 atoms): 261 to 263 s each on 16 vCPUs (AMD EPYC).", "r²SCAN+rVV10 single point, with a search for lower electronic states, 5 runs (130 atoms): 1,184 to 3,238 s each on 16 vCPUs (AMD EPYC, Intel Xeon).", "search for the step's paths with the learned potential PET-MAD and D3(BJ) (130 atoms): 921 s on 32 vCPUs (AMD EPYC).", "r²SCAN+rVV10 search for saddles and their ends in the DFT code, with the learned potential PET-MAD choosing the steps (130 atoms): 2,724 s on 16 vCPUs (AMD EPYC).", "rev-vdW-DF2 single point, with a search for lower electronic states (130 atoms): 630 s on 16 vCPUs (AMD EPYC).", "optB88-vdW single point, with a search for lower electronic states (130 atoms): 1,472 s on 16 vCPUs (Intel Xeon).", "RPBE single point, with a search for lower electronic states (130 atoms): 1,560 s on 16 vCPUs (Intel Xeon).", "rev-vdW-DF2 single points on 2 structures in the DFT code, with a search for lower electronic states (130 atoms): 3,004 s on 16 vCPUs (Intel Xeon).", "optB88-vdW single points on 2 structures in the DFT code, with a search for lower electronic states (130 atoms): 1,714 s on 16 vCPUs (Intel Xeon).", "RPBE single points on 2 structures in the DFT code, with a search for lower electronic states (130 atoms): 1,161 s on 16 vCPUs (Intel Xeon).", "r²SCAN+rVV10 force constants by finite differences in the DFT code, 4 runs (130 atoms): 556 to 6,483 s each on 16 vCPUs (AMD EPYC, Intel Xeon)."]}